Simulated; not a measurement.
{"formula": "Na3Cd3RuO8", "space_group": "R-3m", "property": "orbital make-up of the electronic states", "method": {"name": "r²SCAN, with Löwdin's projections of the states", "program": "our DFT code", "known_error": "In our tests on 61 crystals, our DFT code and VASP agreed within 0.05 eV on a centre and 1 point on a share nine times in ten, but another choice of orbitals often changes a share by 10 to 60% of itself, and typically moves a centre by 0.1 eV, or by 0.3 for an early metal's d and 0.7 for a metal's p."}, "notes": ["Our DFT code projects the states on free atoms' orbitals, made orthogonal by Löwdin's method, and our own script averages over energy, so counts and shares are approximate.", "A shell's centre is the mean energy of the middle 80% of its filled states, over all its element's atoms, and its marks are the means around their 10% and 90% points. Its count includes its share of the bonds, so a formally empty shell has one too.", "What a shell has below the lowest energy that is counted, as in the 2s bands of N, O and F, is left out, so its count can be short.", "In our tests against measurement (in arXiv:1505.05245 and arXiv:2007.11150), r²SCAN put the d states of Zn and Cd 1.6 to 3.2 eV too high.", "Energies are from the Fermi level, and states are counted down to −12 eV, or −17 for Cd 4d. A shell may have gaps between its marks, so its centre is a mean and needn't be a level. Weight in a distant band can pull a mark far out, and the centre too.", "Densities of states are of both spins, and are converged to about 5%, except beside narrow peaks and in dips. Those at the Fermi level are averaged over about 0.1 eV, so beside a steep edge they take in its tail.", "The rest of the states lies in shells that aren't named, such as most elements' outer s, or in no orbital, as between the atoms. Most metals' empty p shells aren't projected on, so their neighbours' counts and shares take in part of that weight.", "The remaining notes are on the crystal's structure and ground state.", "Without a U, r²SCAN can turn an insulating oxide or halide with moments into a metal.", "r²SCAN can give a metal moments that are too large, or that the real one lacks, and can choose the wrong order."], "caution": "The crystal's structure or ground state is in some doubt; see the notes after the results.", "values": {"filled_shells": {"Cd 4d": {"electrons_per_atom": 9.9, "centre_eV": -7.03, "lower_mark_eV": -7.4, "upper_mark_eV": -5.4}, "Ru 4d": {"electrons_per_atom": 5.3, "centre_eV": -4.97, "lower_mark_eV": -6.6, "upper_mark_eV": -1.2}, "O 2p": {"electrons_per_atom": 5.1, "centre_eV": -2.54, "lower_mark_eV": -5.8, "upper_mark_eV": -0.8}}, "states_at_the_fermi_level_per_eV_per_atom": 0.27, "mean_states_per_eV_per_atom_in_ranges_from_the_fermi_level": {"−1.5 to 0 eV": 0.55, "−0.3 to 0 eV": 0.22, "0 to 0.3 eV": 0.34, "0 to 1.5 eV": 0.22}, "shares_at_the_fermi_level_percent": {"O 2p": 57, "Ru 4d": 34, "Cd 4d": 3, "the rest": 6}, "states_at_the_fermi_level_per_eV_per_atom_of_its_element": {"Cd 4d": 0.034, "Ru 4d": 1.39, "O 2p": 0.29}}, "structure": {"cell": {"a": 6.61, "c": 15.984}, "sites": [["Na", "9d", 0.5, 0, 0.5], ["Cd", "9e", 0.5, 0, 0], ["Ru", "3a", 0, 0, 0], ["O", "6c", 0, 0, 0.2656], ["O", "18h", 0.1367, 0.8633, 0.0681]], "relaxed_in": "r²SCAN", "starting_structure": "a calculated one from the Alexandria database"}, "ground_state": {"method": "r²SCAN", "program": "our DFT code", "energy_above_hull_meV_per_atom": 61, "magnetic_order": "ferromagnetic"}, "notes_on_the_results": {"notes": ["Within 1.5 eV of the Fermi level the density of states, per eV and atom and averaged over about 0.1 eV, is highest (1.18) at −0.80 eV. It stays above half of that from −2.68 to −0.63 eV, which reaches beyond those 1.5 eV. Within 1.5 eV of the Fermi level it is lowest (0.000) at the upper end of that range.", "The remaining notes are on the crystal's structure and ground state.", "The Ru ions lie on a symmetry axis and, by a rough count from the net moment, may have their d level partly filled. Uniform strains that split it led to no clearly lower state, but no run started from a Jahn–Teller distortion that alternates from ion to ion. So r²SCAN could have missed a gap that needs such a distortion, or an order of the orbitals or charges.", "The ground state leaves out spin–orbit coupling, which is strong on Ru, and can change or remove the moments, and with them the order and any gap."]}, "run_times": {"this_property": ["Our DFT code, r²SCAN single point with density of states (15 atoms, 7×7×7 k-mesh, 12×12×12 k-mesh for the density of states, spin-polarised): 25 s on 16 vCPUs (AMD EPYC)."]}}